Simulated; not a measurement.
{"formula": "YMn6Sn6", "space_group": "P6/mmm", "property": "relaxed structure and formation energy", "method": {"name": "r²SCAN", "program": "dft", "known_error": "On magnetic metals in our tests, it missed measured formation enthalpies by 0.08 eV per atom and volumes by 2% on average. Its competing phases and elements may have used one too. Put on one zero, their energies agreed within 0.13 meV per atom in nine of ten, but about one magnetic run in fifty ended in another state."}, "notes": ["A learned potential took the relaxation's first steps, and DFT finished it. No distortion of lower symmetry was looked for, except any that an order of spins or orbitals brings, so the crystal may be unstable against one.", "The values with spin–orbit coupling rest on a further run, with no atom moved and the spins started along c. All the others leave it out.", "The hull is built from a list of measured and predicted phases of these elements, in the same method. Most of those were relaxed by a learned potential and then loosely by DFT, which in a few left the potential's cell as it was.", "In our tests the cohesive energies of 22 transition metals missed by 0.4 eV per atom on average, and a compound carries its elements' errors in proportion.", "The states at the Fermi level are averaged over about 0.1 eV.", "A label such as Sn1 counts that element's sites, in the structure's order.", "r²SCAN puts grey tin, the reference for Sn, about 0.1 eV per atom too far below white tin, the metal (against the real difference in Mehl et al., arXiv:2010.07168). So a metal's formation energy can be about 0.1 eV too high for each Sn atom, as our fit to measured intermetallics also finds, with a wide scatter. That changes its energy above the hull only where elemental Sn is a competing phase.", "r²SCAN can give a metal moments that are too large, or that the real one lacks, and can choose the wrong order.", "r²SCAN's large moments on Mn made several metals' volumes over 5% too large in our tests."], "caution": "Some of these results are doubtful; see the notes after them.", "structure": {"cell": {"a": 5.682, "c": 9.142}, "sites": [["Y", "1a", 0, 0, 0], ["Mn", "6i", 0.5, 0, 0.247], ["Sn", "2c", "1/3", "2/3", 0], ["Sn", "2d", "1/3", "2/3", 0.5], ["Sn", "2e", 0, 0, 0.3358]], "relaxed_in": "r²SCAN", "before_relaxation": {"source": "a calculated one from the Materials Project", "space_group": "P6/mmm", "cell": {"a": 5.688, "c": 9.173}, "sites": [["Y", "1a", 0, 0, 0], ["Mn", "6i", 0.5, 0, 0.2469], ["Sn", "2c", "1/3", "2/3", 0], ["Sn", "2d", "1/3", "2/3", 0.5], ["Sn", "2e", 0, 0, 0.3357]]}}, "values": {"formation_energy_eV_per_atom": -0.191, "energy_above_hull_meV_per_atom": 4, "cohesive_energy_eV_per_atom": 3.5, "band_gap_eV": 0.0, "states_at_fermi_level_per_eV_per_atom": 0.63, "unenhanced_sommerfeld_coefficient_mJ_per_K2_per_mol_of_atoms": 1.5, "density_g_per_cm3": 7.35, "volume_Å3_per_atom": 19.66, "magnetic_order": "ferromagnetic", "kind_of_order_is_decided_in_this_method": false, "net_moment_μB_per_formula_unit": 20.81, "formation_energy_with_spin_orbit_eV_per_atom": -0.19, "band_gap_with_spin_orbit_eV": 0.0, "states_at_fermi_level_with_spin_orbit_per_eV_per_atom": 0.63, "dimensions_of_bonding": 3, "is_polar": false, "nearest_neighbours_Å": {"Mn–Sn": 2.79, "Y–Sn": 3.07}, "neighbours": {"Y": "8 Sn (2 at 3.07 and 6 at 3.28 Å) and 12 Mn at 3.63 Å", "Mn": "6 Sn (2 at 2.79, 2 at 2.84 and 2 at 2.95 Å), 4 Mn at 2.84 Å and 2 Y at 3.63 Å", "Sn1": "6 Mn at 2.79 Å, 3 Y at 3.28 Å and 3 Sn at 3.28 Å", "Sn2": "6 Mn at 2.84 Å and 9 Sn (3 at 3.28 and 6 at 3.61 Å)", "Sn3": "6 Mn at 2.95 Å, 7 Sn (1 at 3.00 and 6 at 3.61 Å) and 1 Y at 3.07 Å"}, "lowest_mixture_of_other_formulas": [{"formula": "Mn3Sn2", "space_group": "Pnma", "share_of_atoms": 0.769, "formation_energy_eV_per_atom": -0.062, "structure_is_from": "the Materials Project"}, {"formula": "YSn2", "space_group": "Cmcm", "share_of_atoms": 0.231, "formation_energy_eV_per_atom": -0.639, "structure_is_from": "the Materials Project"}], "energy_above_that_mixture_meV_per_atom": 4}, "measured": ["The measured magnetic order is antiferromagnetic, in a double flat spiral, at 2 K, by neutron diffraction, on a single crystal (Neubauer et al., arXiv:2007.12154, 2020).", "The measured ordered moment of its Mn atoms is about 2.15 μB, at 2 K, by neutron diffraction (Venturini et al., Journal of Alloys and Compounds, 1996).", "The measured Néel temperature is 345 K, by neutron diffraction, on a single crystal (Ghimire et al., arXiv:2007.02399, 2020).", "The measured direction of the moments is in the basal plane, at 3 K, from magnetisation curves, on a single crystal (Wang et al., arXiv:1906.07986, 2019).", "A real order can be non-collinear, or repeat over a longer distance than any of the few arrangements that are calculated.", "An ordered moment that is measured by neutrons includes the orbital part, and in an antiferromagnet is lowered by zero-point fluctuations of the spins, while a calculated one is the spin within a sphere."], "notes_on_the_results": {"notes": ["Another state ties with parallel spins, which are shown by convention.", "The formation energy is relative to hcp Y (ferromagnetic in r²SCAN, unlike the real metal; the moments lower it by about 40 meV per atom), antiferromagnetic δ-Mn (lower in r²SCAN than its usual form) and grey Sn.", "Another structure of this formula, one built by analogy with a form of SmMn₆Sn₆, in space group Immm, lies 1 meV per atom above the crystal, which counts as a tie, and has nearly the same volume.", "The relaxed crystal is itself among the listed phases, one from the Materials Project, and the Materials Project or the COD lists a sample in its space group.", "The magnetic order is undecided, since the lowest states are too close to rank with confidence."]}, "run_times": {"relaxation_and_ground_state": ["r²SCAN single point, 6 runs (13 atoms, spin-polarised): from 15 s (75 k-points) to 25 s (288 k-points, light settings) on 4 vCPUs (AMD EPYC), summing to 2.0 min.", "r²SCAN single point, 17 runs (spin-polarised): from 10 s (13 atoms, 245 k-points, light settings) to 81 s (26 atoms, 300 k-points) on 16 vCPUs, summing to 7.8 min.", "r²SCAN relaxation, 6 runs (spin-polarised): from 22 s (13 atoms, 196 k-points, 5 steps) to 44 s (26 atoms, 80 k-points, 6 steps) on 16 vCPUs (AMD EPYC), summing to 3.1 min.", "r²SCAN single point with band energies (13 atoms, 600 k-points, bands at 95 k-points, spin-polarised): 22 s on 16 vCPUs (AMD EPYC).", "r²SCAN single point with density of states (13 atoms, 100 k-points, 800-point k-mesh for the density of states, spin-polarised): 12 s on 16 vCPUs (AMD EPYC).", "r²SCAN+SOC single point with density of states (13 atoms, 100 k-points, 800-point k-mesh for the density of states): 2.5 min on 16 vCPUs (AMD EPYC).", "Together these used 3.9 vCPU-hours."]}}